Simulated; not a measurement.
{"material": "amorphous Sn₀.₆Zr₀.₄O₂ on GaP", "family": "amorphous insulators on silicon, germanium and other cubic channels", "design": {"channel": "GaP", "host": "Sn", "guest": "Zr", "share": 0.4, "nitrogen": 0}, "what": "one cell of amorphous Sn₀.₆Zr₀.₄O₂", "formula": "Sn21Zr14O70", "method": "Quenched from the melt with the learned potential PET-MAD, which also gave the vibrations, and relaxed with its cell in r²SCAN (our DFT code). The gap with vibrations is from one snapshot, so its difference from the gap at rest is noisy. A gap is at Γ. It passes over one filled level for every 20 anions, and up to as many empty ones that are spread over fewer than ten atoms. The optical permittivity is from r²SCAN in VASP.", "check_against_measurements": {"summary": "This method failed its check, against internal photoemission from one group on 12 channels and photoemission from seven groups on silicon. Between channels, a change in the insulator's conduction edge over the channel's valence edge was 0.68 eV off (root mean square), where 0.5 was allowed and predicting no change gives 0.70. A change of insulator was 0.69 eV off for electrons, against 0.64, and 0.87 for holes, against 0.92. Without silica, both were about twice as far off as predicting no change. Against internal photoemission, the conduction edges of insulators other than silica lay 0.5 eV too low on silicon, on average, and 0.5 eV too high on germanium. Barriers for holes were 0.7 eV too high on average, and Al₂O₃'s and HfO₂'s on silicon 0.9 to 2.3 eV too high. Nine of the alloy channels weren't compared, SiGe among them. The channel's gap, which the barrier for electrons subtracts, is unchecked, as are the density, the permittivity and the bonds.", "properties": {}}, "caveats": ["By our own rule, a cell is partly crystallised if its cations' strongest Bragg peak is over half a perfect crystal's. Glassy ones have 0.15 to 0.4 of it, and some lie between.", "The hybrid's gaps of these glasses can miss those of real films by about 2 eV either way. Silica's is 9.9 eV against a measured 8.9 (Afanas'ev and Stesmans, 2000)."], "quench_ps": 14.7, "partly_crystallised": false, "density_g_cm3": 5.374, "optical_permittivity_zz": 3.867, "gap_ev": {"r2scan": 2.837, "hse06": 3.867, "dielectric_dependent_pbe0": 4.693, "dielectric_dependent_pbe0_with_vibrations": 4.345}, "cations": {"Sn": {"anions_around": 5.619, "median_bond_angstrom": 2.049}, "Zr": {"anions_around": 6.429, "median_bond_angstrom": 2.149}}, "largest_force_left_ev_angstrom": 0.023, "structure_from_learned_potential": {"lattice_angstrom": [[11.494, 0.0, 0.0], [0.0, 11.494, 0.0], [0.0, 0.0, 11.494]], "sites_fractional": [["Sn", 0.9119, 0.0617, 0.1349], ["O", 0.7524, 0.3982, 0.0684], ["O", 0.2646, 0.8903, 0.0546], ["Sn", 0.8826, 0.1572, 0.8839], ["O", 0.1434, 0.594, 0.1981], ["O", 0.0515, 0.4639, 0.4933], ["O", 0.4189, 0.8005, 0.8995], ["O", 0.6032, 0.0714, 0.2776], ["O", 0.2086, 0.6546, 0.6677], ["O", 0.8456, 0.9147, 0.1934], ["O", 0.0734, 0.3315, 0.2276], ["O", 0.0345, 0.0816, 0.2666], ["O", 0.9832, 0.4346, 0.0515], ["O", 0.8471, 0.8956, 0.5912], ["Zr", 0.1857, 0.2514, 0.3389], ["Sn", 0.1056, 0.8107, 0.4235], ["Zr", 0.3762, 0.5416, 0.0108], ["O", 0.0193, 0.5739, 0.7831], ["Sn", 0.6104, 0.4348, 0.1697], ["Zr", 0.7065, 0.5372, 0.6624], ["O", 0.2872, 0.4102, 0.0572], ["Sn", 0.4891, 0.1687, 0.6575], ["Sn", 0.9532, 0.4494, 0.88], ["O", 0.4748, 0.325, 0.5813], ["O", 0.7843, 0.0351, 0.4073], ["O", 0.5794, 0.4546, 0.7548], ["O", 0.3999, 0.7745, 0.6855], ["Zr", 0.5309, 0.6878, 0.2746], ["O", 0.2386, 0.3973, 0.6762], ["O", 0.8046, 0.1828, 0.2121], ["O", 0.395, 0.5347, 0.5638], ["O", 0.5529, 0.4998, 0.0091], ["Sn", 0.9566, 0.0876, 0.4255], ["Sn", 0.9469, 0.3137, 0.5476], ["O", 0.0259, 0.1042, 0.8156], ["Zr", 0.4569, 0.4169, 0.4289], ["O", 0.0938, 0.2032, 0.4863], ["O", 0.9687, 0.2101, 0.0489], ["O", 0.2616, 0.1941, 0.1757], ["Zr", 0.2346, 0.0342, 0.5394], ["Sn", 0.0597, 0.5664, 0.3452], ["O", 0.899, 0.1434, 0.5889], ["Sn", 0.7626, 0.5181, 0.398], ["Sn", 0.7206, 0.7899, 0.5492], ["Zr", 0.4604, 0.1583, 0.2012], ["Zr", 0.6917, 0.2003, 0.3682], ["O", 0.7586, 0.0768, 0.7836], ["Sn", 0.7572, 0.0418, 0.6145], ["O", 0.7833, 0.5192, 0.8283], ["O", 0.2482, 0.8564, 0.5197], ["Zr", 0.273, 0.73, 0.8209], ["Zr", 0.4592, 0.8926, 0.0551], ["Sn", 0.5377, 0.8513, 0.763], ["Sn", 0.1114, 0.5096, 0.6535], ["O", 0.0655, 0.9917, 0.0627], ["O", 0.7876, 0.0716, 0.0007], ["O", 0.4773, 0.5043, 0.265], ["O", 0.5109, 0.0641, 0.0433], ["O", 0.1914, 0.6525, 0.4349], ["O", 0.6444, 0.7061, 0.6898], ["O", 0.9737, 0.7139, 0.3799], ["O", 0.2926, 0.3693, 0.3874], ["O", 0.2433, 0.0805, 0.3638], ["O", 0.1709, 0.848, 0.2636], ["O", 0.797, 0.6363, 0.5285], ["O", 0.3989, 0.6962, 0.1368], ["O", 0.6621, 0.7966, 0.3838], ["O", 0.1696, 0.8657, 0.8242], ["Zr", 0.8884, 0.3429, 0.1833], ["O", 0.8081, 0.4196, 0.5604], ["O", 0.6102, 0.8984, 0.919], ["O", 0.2137, 0.1648, 0.9431], ["O", 0.0583, 0.9629, 0.4859], ["O", 0.9087, 0.4887, 0.3012], ["O", 0.7191, 0.3696, 0.299], ["O", 0.6173, 0.9201, 0.6163], ["O", 0.6116, 0.5064, 0.4882], ["O", 0.5195, 0.2619, 0.3517], ["O", 0.6449, 0.1631, 0.5547], ["O", 0.1114, 0.3584, 0.8909], ["O", 0.6824, 0.5901, 0.252], ["O", 0.3656, 0.5479, 0.8372], ["O", 0.3857, 0.9893, 0.1991], ["Sn", 0.1422, 0.0092, 0.9054], ["Sn", 0.4087, 0.4316, 0.7099], ["O", 0.6078, 0.2444, 0.8697], ["O", 0.5803, 0.8355, 0.1742], ["O", 0.0268, 0.3463, 0.6953], ["O", 0.5347, 0.2861, 0.1213], ["Sn", 0.6259, 0.0764, 0.9107], ["O", 0.2317, 0.6565, 0.9806], ["Sn", 0.2214, 0.7341, 0.1378], ["Sn", 0.3322, 0.6973, 0.5405], ["Zr", 0.2097, 0.0123, 0.1946], ["Sn", 0.6993, 0.9264, 0.2756], ["O", 0.3765, 0.2629, 0.7719], ["O", 0.3953, 0.0815, 0.5469], ["O", 0.508, 0.0411, 0.7767], ["O", 0.8854, 0.255, 0.3932], ["Sn", 0.6716, 0.3989, 0.9061], ["O", 0.2088, 0.0906, 0.7013], ["O", 0.8386, 0.3173, 0.8533], ["Zr", 0.1911, 0.2474, 0.7725], ["Zr", 0.1448, 0.3082, 0.0562], ["O", 0.4356, 0.719, 0.4055]]}, "structure_after_r2scan": {"lattice_angstrom": [[11.473, -0.001, -0.014], [-0.001, 11.64, -0.198], [-0.014, -0.198, 11.317]], "sites_fractional": [["Sn", 0.9144, 0.0612, 0.1304], ["O", 0.7477, 0.3878, 0.0641], ["O", 0.2692, 0.8796, 0.0646], ["Sn", 0.8782, 0.1582, 0.8821], ["O", 0.1339, 0.5964, 0.1951], ["O", 0.0471, 0.4692, 0.496], ["O", 0.4213, 0.7989, 0.9022], ["O", 0.6068, 0.07, 0.2741], ["O", 0.2073, 0.6574, 0.6673], ["O", 0.8456, 0.9162, 0.1831], ["O", 0.0725, 0.3304, 0.2302], ["O", 0.0352, 0.0807, 0.2667], ["O", 0.9794, 0.4303, 0.0511], ["O", 0.8511, 0.8958, 0.5899], ["Zr", 0.1837, 0.2508, 0.342], ["Sn", 0.1053, 0.8125, 0.4279], ["Zr", 0.3746, 0.539, 0.0144], ["O", 0.0218, 0.5763, 0.7937], ["Sn", 0.6074, 0.4282, 0.1676], ["Zr", 0.7049, 0.5413, 0.6654], ["O", 0.2861, 0.4105, 0.0635], ["Sn", 0.4979, 0.1776, 0.6696], ["Sn", 0.9531, 0.4462, 0.8771], ["O", 0.4769, 0.3259, 0.5822], ["O", 0.7883, 0.0343, 0.4065], ["O", 0.5777, 0.4572, 0.7544], ["O", 0.4, 0.7727, 0.687], ["Zr", 0.5349, 0.6854, 0.2752], ["O", 0.2343, 0.3988, 0.6717], ["O", 0.8068, 0.181, 0.211], ["O", 0.3926, 0.5345, 0.5627], ["O", 0.5505, 0.4925, 0.007], ["Sn", 0.9616, 0.09, 0.43], ["Sn", 0.9422, 0.317, 0.5509], ["O", 0.021, 0.1117, 0.8072], ["Zr", 0.4575, 0.4153, 0.4285], ["O", 0.0922, 0.2121, 0.494], ["O", 0.9668, 0.2094, 0.0466], ["O", 0.26, 0.1909, 0.1767], ["Zr", 0.2464, 0.0305, 0.5413], ["Sn", 0.0572, 0.5673, 0.3467], ["O", 0.8971, 0.1472, 0.5927], ["Sn", 0.7608, 0.5158, 0.3981], ["Sn", 0.726, 0.7884, 0.5486], ["Zr", 0.4597, 0.159, 0.2009], ["Zr", 0.6948, 0.1992, 0.367], ["O", 0.7573, 0.0715, 0.7812], ["Sn", 0.7575, 0.0401, 0.6084], ["O", 0.7838, 0.5159, 0.8297], ["O", 0.2534, 0.8563, 0.5199], ["Zr", 0.273, 0.7308, 0.8264], ["Zr", 0.46, 0.8933, 0.0576], ["Sn", 0.5391, 0.8512, 0.7605], ["Sn", 0.1103, 0.5146, 0.6574], ["O", 0.0723, 0.9991, 0.052], ["O", 0.7838, 0.0751, 0.9994], ["O", 0.4771, 0.5012, 0.2664], ["O", 0.508, 0.0631, 0.0413], ["O", 0.1948, 0.6553, 0.4281], ["O", 0.6478, 0.7099, 0.6927], ["O", 0.973, 0.7145, 0.3887], ["O", 0.2929, 0.3677, 0.3879], ["O", 0.2415, 0.0826, 0.3685], ["O", 0.1662, 0.8502, 0.2664], ["O", 0.7983, 0.6348, 0.53], ["O", 0.3973, 0.6871, 0.1435], ["O", 0.672, 0.7957, 0.379], ["O", 0.1718, 0.8663, 0.8265], ["Zr", 0.8876, 0.3405, 0.1809], ["O", 0.8039, 0.4214, 0.5611], ["O", 0.6118, 0.8995, 0.9174], ["O", 0.2131, 0.1705, 0.9384], ["O", 0.0622, 0.9673, 0.49], ["O", 0.9072, 0.4876, 0.3016], ["O", 0.7183, 0.3666, 0.2981], ["O", 0.6191, 0.9167, 0.6122], ["O", 0.6099, 0.5093, 0.4891], ["O", 0.5221, 0.2602, 0.3502], ["O", 0.6474, 0.1632, 0.5557], ["O", 0.1152, 0.36, 0.8919], ["O", 0.6823, 0.5841, 0.2507], ["O", 0.3635, 0.5494, 0.8378], ["O", 0.3863, 0.9942, 0.2019], ["Sn", 0.1423, 0.0197, 0.886], ["Sn", 0.405, 0.4342, 0.7083], ["O", 0.6029, 0.2396, 0.8494], ["O", 0.5793, 0.8326, 0.1748], ["O", 0.02, 0.356, 0.7014], ["O", 0.5307, 0.2821, 0.1142], ["Sn", 0.6237, 0.0749, 0.9086], ["O", 0.2309, 0.6537, 0.9822], ["Sn", 0.2208, 0.7307, 0.143], ["Sn", 0.3325, 0.6955, 0.5394], ["Zr", 0.2089, 0.0094, 0.1929], ["Sn", 0.7024, 0.9254, 0.273], ["O", 0.371, 0.2702, 0.7727], ["O", 0.4009, 0.089, 0.5551], ["O", 0.505, 0.0387, 0.7754], ["O", 0.8849, 0.2537, 0.3952], ["Sn", 0.6697, 0.3943, 0.8992], ["O", 0.2111, 0.0846, 0.7102], ["O", 0.8348, 0.3147, 0.8486], ["Zr", 0.1881, 0.2519, 0.767], ["Zr", 0.1473, 0.3071, 0.0572], ["O", 0.445, 0.7197, 0.4117]]}, "run_times": ["r²SCAN and HSE06 on the channel's crystal in our DFT code (8 atoms): 15 s on 16 vCPUs (AMD EPYC).", "melt, quench and vibrations of the glass with PET-MAD, 6 runs (105 atoms): 2,007 to 2,516 s each on 4 vCPUs (AMD EPYC).", "r²SCAN relaxation of the glass in our DFT code, 6 runs (105 atoms): 172 to 466 s each on 16 vCPUs (AMD EPYC, Intel Xeon).", "levels of the glass in our DFT code, once with HSE06 and twice with dielectric-dependent PBE0, 6 runs (105 atoms): 337 to 797 s each on 16 vCPUs (AMD EPYC, Intel Xeon).", "melt and quench of the insulator on the channel with PET-MAD, 10 runs (220 atoms): 513 to 1,322 s each on 16 vCPUs (AMD EPYC, Intel Xeon).", "r²SCAN relaxation of the stack in our DFT code, 10 runs (220 atoms): 139 to 476 s each on 16 vCPUs (Intel Xeon)."]}